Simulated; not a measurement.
{"formula": "Rb(H2)(SeH)", "space_group": "Pmc2_1", "property": "relaxed structure and formation energy", "method": {"name": "r²SCAN+rVV10", "program": "dft", "known_error": "On layered crystals in our tests, it missed measured formation enthalpies by 0.08 eV per atom and volumes by 1.9% on average. Its competing phases and elements may have used any of our builds. Put on one zero, their energies agreed within 0.13 meV per atom in nine of ten, but about one magnetic run in fifty ended in another state."}, "notes": ["The hull is built from a list of measured and predicted phases of these elements, in the same method. Most of those were relaxed by a learned potential and then loosely by DFT, which in a few left the potential's cell as it was.", "The formation energy leaves out zero-point energy, which matters with so much hydrogen.", "A label such as H1 counts that element's sites, in the structure's order.", "The formation energy is relative to bcc Rb, H₂ molecules and trigonal Se.", "Our list of phases has no other structure of this formula, so none was compared.", "The gap in r²SCAN+rVV10 is typically 20 to 30% too narrow, by our tests."], "values": {"formation_energy_eV_per_atom": -0.463, "energy_above_hull_meV_per_atom": 42, "cohesive_energy_eV_per_atom": 2.57, "band_gap_eV": 3.79, "gap_is_direct": false, "least_direct_gap_eV": 3.85, "density_g_per_cm3": 2.57, "volume_Å3_per_atom": 21.66, "magnetic_order": "none", "dimensions_of_bonding": 2, "is_polar": true, "nearest_neighbours_Å": {"H–H": 0.75, "H–Se": 1.48, "Rb–H": 3.1}, "neighbours": {"Rb": "8 H at 3.10 to 3.43 Å and 6 Se (2 at 3.49, 2 at 3.51 and 2 at 3.97 Å)", "H1": "1 Se at 1.48 Å, facing 1 Se at 2.66 Å (Se–H···Se 168°)", "H2": "1 H at 0.75 Å and 2 Rb at 3.10 Å", "H3": "1 H at 0.75 Å", "Se": "1 H at 1.48 Å and 6 Rb (2 at 3.49, 2 at 3.51 and 2 at 3.97 Å)"}, "lowest_mixture_of_other_formulas": [{"formula": "RbSeH", "space_group": "I4/m", "share_of_atoms": 0.6, "formation_energy_eV_per_atom": -0.84, "structure_is_from": "our own calculations"}, {"formula": "H2", "space_group": "I4/mmm", "share_of_atoms": 0.4, "formation_energy_eV_per_atom": -0.004, "structure_is_from": "the Materials Project"}], "energy_above_that_mixture_meV_per_atom": 42}, "structure": {"cell": {"a": 4.686, "b": 8.874, "c": 5.209}, "sites": [["Rb", "2a", 0, 0.1804, 0], ["H", "2b", 0.5, 0.0371, 0.3502], ["H", "2b", 0.5, 0.4059, 0.0729], ["H", "2b", 0.5, 0.4624, 0.9658], ["Se", "2b", 0.5, 0.1801, 0.4979]], "relaxed_in": "r²SCAN+rVV10", "before_relaxation": {"source": "a calculated one from the Alexandria database", "space_group": "Pmc2_1", "cell": {"a": 4.736, "b": 8.814, "c": 5.187}, "sites": [["Rb", "2a", 0, 0.1915, 0], ["H", "2b", 0.5, 0.0366, 0.3481], ["H", "2b", 0.5, 0.4136, 0.0923], ["H", "2b", 0.5, 0.4765, 0.9923], ["Se", "2b", 0.5, 0.1825, 0.4989]]}}, "notes_on_the_results": {"notes": ["DFT reaches this structure both by itself and after a learned potential has taken the relaxation's first steps. No distortion of lower symmetry was looked for, except any that an order of spins or orbitals brings, so the crystal may be unstable against one.", "The strongest bonds, judged by their lengths, form layers, and the shortest contact between those is H–H at 2.36 Å.", "The relaxed crystal is itself among the listed phases, one from Alexandria.", "No moments survive from a start with parallel spins.", "The band gap is indirect, from Γ to the zone-boundary point k = (0.5, 0.5, 0). The least direct gap lies at the zone-boundary point k = (0, 0.5, 0). Here k is in the reciprocal axes of the conventional cell."]}, "run_times": {"relaxation_and_ground_state": ["The learned potential PET-MAD, first guess at the structure, which DFT may not use (10 atoms): 15 s on 4 vCPUs (Intel Xeon).", "r²SCAN+rVV10 single point, 2 runs (10 atoms, 48 k-points, spin-polarised): 13 s each on 4 vCPUs (Intel Xeon).", "r²SCAN+rVV10 relaxation, 3 runs (10 atoms): from 8 s (36 k-points, 4 steps) to 29 s (48 k-points, 10 steps) on 4 vCPUs (Intel Xeon), summing to 49 s.", "r²SCAN+rVV10 relaxation (10 atoms, 180 k-points, 2 steps): 7 s on 16 vCPUs (Intel Xeon).", "r²SCAN+rVV10 single point with band energies (10 atoms, 48 k-points, bands at 87 k-points): 7 s on 16 vCPUs (Intel Xeon).", "r²SCAN+rVV10 single point with band energies, 2 runs (10 atoms, 48 k-points): 8 s (bands at 7 k-points) and 13 s (bands at 26 k-points) on 4 vCPUs (Intel Xeon).", "Together these used 11 vCPU-minutes."]}}